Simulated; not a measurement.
{"formula": "Ba2Si5N8", "space_group": "Pmn2_1", "property": "point defect", "of": {"defect": "Tb on Ba's site", "site": ["Ba", "2a", 0, 0.1442, 0.3676]}, "method": {"name": "HSE06 supercell at one k-point, with the atoms held where r²SCAN left them after a search in PBEsol, and corrected for its size, with the 4f electrons of Tb held in the core, as many as Tb³⁺ has", "program": "VASP 6.6.1, with our DFT code for the band gap and the permittivities, and pydefect 0.10.1 for the correction", "known_error": "This sort of defect wasn't checked systematically, but donors' levels deeper than 0.1 eV were 0.3 eV from measured ones on average, and anion vacancies' 0.5 eV; any level at which the 4f shell of Tb gains or loses an electron is missing, and so is any charge that needs one."}, "notes": ["Charges from +1 to −1 were calculated, in a supercell of 120 atoms whose images lie 11.7 Å apart. There, at one mean-value k-point, away from Γ, VASP relaxed twelve defect structures with PBEsol, and then, with r²SCAN, the best at each charge that the defect held. A relaxation stops, often at its first step in the second functional, once it is predicted to gain under 4 meV more in the first or 8 meV in the second, and that gain is counted. One that runs out of steps may have up to 50 meV left. The size correction (after Kumagai and Oba) uses a static permittivity of 10.2 to 12.2 by axis. Of two sites it is on the one that is lowest at a charge of +1, by 0.19 eV in PBEsol. Its other charges were started only there, and on another site its levels may differ.", "Only the nearest neighbours are listed, so longer bonds may be left out.", "The remaining notes are on the crystal's structure and ground state.", "The gap in r²SCAN is typically 20 to 30% too narrow, by our tests."], "caution": "Some of these results are doubtful; see the notes after them.", "structure": {"cell": {"a": 5.784, "b": 6.968, "c": 9.387}, "sites": [["Ba", "2a", 0, 0.1201, 0], ["Ba", "2a", 0, 0.1442, 0.3676], ["Si", "2a", 0, 0.5804, 0.9072], ["Si", "2a", 0, 0.6001, 0.4712], ["Si", "2a", 0, 0.9475, 0.6903], ["Si", "4b", 0.2493, 0.6639, 0.1887], ["N", "2a", 0, 0.4235, 0.6031], ["N", "2a", 0, 0.5818, 0.0973], ["N", "2a", 0, 0.8014, 0.8386], ["N", "2a", 0, 0.8242, 0.5327], ["N", "4b", 0.2383, 0.0947, 0.6982], ["N", "4b", 0.2469, 0.554, 0.3611]], "relaxed_in": "r²SCAN", "starting_structure": "a calculated one from the Materials Project"}, "values": {"host_band_gap_eV": 4.13, "stable_charges": [1, 0], "further_charges_may_be_stable": true, "transition_levels": [{"charges": "+1/0", "above_valence_band_eV": 3.51, "below_conduction_band_eV": 0.62}]}, "ground_state": {"method": "r²SCAN", "program": "our DFT code", "energy_above_hull_meV_per_atom": 0, "magnetic_order": "none"}, "notes_on_the_results": {"notes": ["VASP then ran HSE06 on two of the defect's structures and on the perfect cell, with the atoms held. Those are the states that were stable in r²SCAN or might become so, and the hybrid hasn't tested any other charge. The valence-band top is the perfect cell's highest level, moved by r²SCAN's step from its k-point to the true top, and the gap of 4.1 eV is HSE06's by our DFT code.", "As the Fermi level rises through the gap, the defect's charge goes from +1 to 0. (+1/0) lies 3.51 eV above the valence-band top and 0.62 eV below the conduction-band bottom. No negative state was found to be stable in the gap (but no starting structure put a second electron into the first one's distortion).", "Counting from the valence-band top, the study from r²SCAN's energies, in the same gap, has (+1/0) at 3.32 eV. That study's energy at a charge of 0 isn't plain r²SCAN's, whose self-interaction tends to spread a carrier. The trapped electron's energy is taken from its orbital, as calculated in the same structure without that carrier.", "At a charge of +1, it has 5 N at 2.26 to 2.71 Å, where Ba had 8 N at 2.72 to 3.19 Å (of which 3 N are now 3.16 to 3.64 Å away), and lies 0.4 Å off the site. At a charge of 0, with one unpaired electron and 69% of the atoms' spin on one Tb, it has 6 N at 2.44 to 3.02 Å, where Ba had 8 N at 2.72 to 3.19 Å (of which 2 N are now 3.43 Å away), and lies 0.3 Å off the site.", "With self-interaction taken out, the study in r²SCAN traps an electron 0.81 eV from the conduction-band bottom, at a charge of 0. Methods can differ by half an eV or more on such a carrier, even on one structure.", "The 4f electrons of Tb are held in the core, so any band edge, level or trapping that they would bring is left out. At a charge of −1 the extra electrons spread widely from each of the search's usual starting structures that settled in PBEsol, whose conduction band lies too low. So four distorted starting structures were relaxed again at a k-point where that band lies 0.20 eV higher. None gave a settled structure with those electrons localised in the gap. A DX centre isn't ruled out.", "HSE06 often makes so wide a gap too narrow, by a few tenths of an eV or, in the widest, by over 2 eV, so levels may lie further from one edge or both than is given, and one just inside the true gap may be missed."]}, "run_times": {"this_property": ["Our DFT code, r²SCAN single point (30 atoms, 24 k-points): 14 s on 4 vCPUs (AMD EPYC).", "Our DFT code, HSE06 single point with band energies (30 atoms, 18 k-points, bands at 2 k-points): 1.9 min on 16 vCPUs (AMD EPYC).", "Our DFT code, r²SCAN single point with band energies (30 atoms, 75 k-points, bands at 4 k-points): 9 s on 16 vCPUs (AMD EPYC).", "Our DFT code, r²SCAN DFPT Γ-point phonons, permittivity and Born charges with their ground state (30 atoms, 24 k-points, further k-points of its own for the field's response): 82 s on 16 vCPUs (AMD EPYC).", "pydefect, finite-size charge corrections, 18 runs: 2 to 7 s each on 4 vCPUs (AMD EPYC), summing to 66 s.", "Its runs, timed or not, include those on the perfect crystal, and the semilocal search for the defect's structures."]}}